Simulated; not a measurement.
{"formula": "CdMnIn4S8", "space_group": "P-4", "property": "magnetic ordering temperature, exchange couplings and magnons", "method": {"name": "r²SCAN+rVV10 fit to collinear orders' energies, with a classical Monte Carlo", "program": "The DFT code and UppASD 6.0.2", "known_error": "On insulators in our tests, it came within a quarter of the measured ordering temperature for 8 of 17, and was mostly too high."}, "notes": ["The couplings are from the energies of collinear orders, with the relaxed crystal held. 10 runs were made, in cells of up to 28 atoms. The k-meshes have 50 to 75 points.", "The magnons are from linear spin-wave theory without anisotropy.", "The Curie–Weiss temperature is much rougher than an ordering temperature, and can have the wrong sign where couplings compete.", "A coupling's neighbours are the number of such pairs that an atom of its first site has, on average.", "With the same couplings, quantum spins S would have mean-field and Curie–Weiss temperatures (S + 1)/S times as large as these classical ones.", "For Cr, Mn, Fe and Ni, r²SCAN's couplings are about 1.2 to 2.2 times too strong (judging by Alaei et al., arXiv:2504.15764). Classical spins order too low, which partly hides that in the temperature.", "The remaining notes are on the crystal's structure and ground state.", "Without a U, the gap in r²SCAN+rVV10 of a compound with moments on an open d shell can be several times too narrow.", "r²SCAN+rVV10 can choose the wrong magnetic order, or give one to a crystal that really has none."], "caution": "Some of these results are doubtful; see the notes after them.", "structure": {"cell": {"a": 5.612, "c": 11.108}, "sites": [["Cd", "1a", 0, 0, 0], ["Mn", "1d", 0.5, 0.5, 0.5], ["In", "1b", 0, 0, 0.5], ["In", "1c", 0.5, 0.5, 0], ["In", "2g", 0, 0.5, 0.252], ["S", "4h", 0.238, 0.2713, 0.8634], ["S", "4h", 0.2411, 0.7328, 0.6286]], "relaxed_in": "r²SCAN+rVV10", "starting_structure": "a calculated one, made by putting other elements into a structure from the Materials Project or the Crystallography Open Database and relaxing it with the learned potential PET-OMat"}, "values": {"neel_temperature_K": 12, "mean_field_temperature_K": 23, "curie_weiss_temperature_K": -29, "model_keeps_the_order": true, "magnon_bandwidth_meV": 2.7, "fastest_magnon_speed_km_per_s": 2.3, "slowest_magnon_speed_km_per_s": 0.54, "mean_spins_with_what_they_induce_μB": {"Mn": 5.0}, "chief_couplings": [{"pair": "Mn–Mn", "distance_Å": 5.61, "neighbours": 4, "spins": "half opposed", "J_meV": -0.44}, {"pair": "Mn–Mn", "distance_Å": 7.94, "neighbours": 4, "spins": "opposed", "J_meV": -1.43}, {"pair": "Mn–Mn", "distance_Å": 11.11, "neighbours": 2, "spins": "opposed", "J_meV": -0.05}]}, "ground_state": {"method": "r²SCAN+rVV10", "program": "dft", "energy_above_hull_meV_per_atom": 60, "magnetic_order": "antiferromagnetic"}, "notes_on_the_results": {"notes": ["They are fitted to E = −Σ J e·e over pairs of unit vectors, so a positive J favours parallel spins. There are 3 couplings, out to 11.1 Å, which take in those of longer bonds. The fit misses the energies by 0.02 meV per spin, where those energies span 6.7 meV per spin.", "All of one atom's couplings add up to: Mn +5.83 meV. In such a sum each counts as positive where it favours this order. In the model, parallel spins lie 6.7 meV per spin above this order, with the structure held.", "In the model this order is stable against every small turn, so no spiral, canting or other order lies lower.", "In one direction its order has next to no stiffness, since its layers or chains are hardly coupled or since couplings cancel, and a lone layer or chain of such spins never quite orders. So the Monte Carlo's figure is only an estimate: the temperature at which the order spreads across the finite sample that was simulated, or across one of its layers. Whether and where the real crystal orders would depend on its anisotropy and on quantum fluctuations, which are left out."]}, "run_times": {"this_property": ["r²SCAN+rVV10 single point, 10 runs (28 atoms, spin-polarised): from 96 s (50 k-points) to 8.3 min (54 k-points) on 4 vCPUs (Intel Xeon), summing to 32 min.", "UppASD, classical Heisenberg Monte Carlo temperature scan with the model's ground state and spin waves (2 spins and 10 couplings per cell, supercells of some thousands of spins): 41 s on 16 vCPUs (AMD EPYC).", "Together these used 2.3 vCPU-hours."]}}